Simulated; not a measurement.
{"series": "A free film of polar orthorhombic (Pca2₁) HfO2 with (100) faces, 6 layers of cations thick, at its crystal's own lattice, with n × (O replaced by 2 F) on each face of the cell", "what_changes": "the number n", "about": "These values are gathered from the members' own records, and the series may have further members that aren't given here. A pair of members is compared in the methods that have both. The methods disagree on it if two put it in opposite orders, each by more than any stated margin, and it's otherwise too close to tell if one is within that margin. Signs are counted likewise. A percentage is null where the mean size is within the margin. Agreement between methods doesn't show that they're right.", "quantities": [{"quantity": "the mean surface energy of its two faces, against free HF and H2O at 0 K, in J/m²", "methods_and_checks": ["Single points, in VASP unless another code is named, on r²SCAN+rVV10 structures that the learned potential PET-MAD searched, at 0 K with static nuclei. One-shot HSE06 is HSE06's energy and levels on r²SCAN+rVV10's orbitals, without self-consistency. It hasn't been checked against measurements. A search with twice the effort, from another seed, found a lower form, by over 0.02 J/m², in 3 of 34 films with an ending or moved ions that keep their phase. The largest gain was 0.09 J/m², or 8% of their mean surface energy. The records give the forms so found, but a film with no such start may have missed as much."], "members": [{"member": "n = 1", "note": "The bare film that its change counts from is only metastable, 0.06 J/m² over one that has left the phase, in r²SCAN+rVV10.", "r²SCAN+rVV10": 0.206, "r²SCAN": -0.007, "PBEsol": 0.069, "LDA": 0.101, "one-shot HSE06": -0.007, "HSE06": -0.011}, {"member": "n = 2", "note": "The bare film that its change counts from is only metastable, 0.06 J/m² over one that has left the phase, in r²SCAN+rVV10.", "r²SCAN+rVV10": -1.079, "r²SCAN": -1.235, "PBEsol": -1.015, "LDA": -1.144, "one-shot HSE06": -1.075, "HSE06": -1.079}], "agreement": {"margin": 0.02, "all methods": {"on_each_member's_sign": {"agree": 1, "disagree": 0, "too_close_to_tell": 1}, "on_each_pair's_order": {"agree": 1, "disagree": 0}}, "r²SCAN against r²SCAN+rVV10": {"on_each_member's_sign": {"agree": 1, "disagree": 0, "too_close_to_tell": 1}, "on_each_pair's_order": {"agree": 1, "disagree": 0}, "mean_difference": -0.185, "mean_absolute_difference_as_percent_of_the_mean_size": 28.7, "mean_absolute_difference_in_changes_between_members_as_percent_of_their_mean_size": 4.4}, "PBEsol against r²SCAN+rVV10": {"on_each_member's_sign": {"agree": 2, "disagree": 0}, "on_each_pair's_order": {"agree": 1, "disagree": 0}, "mean_difference": -0.0365, "mean_absolute_difference_as_percent_of_the_mean_size": 15.6, "mean_absolute_difference_in_changes_between_members_as_percent_of_their_mean_size": 15.6}, "LDA against r²SCAN+rVV10": {"on_each_member's_sign": {"agree": 2, "disagree": 0}, "on_each_pair's_order": {"agree": 1, "disagree": 0}, "mean_difference": -0.085, "mean_absolute_difference_as_percent_of_the_mean_size": 13.2, "mean_absolute_difference_in_changes_between_members_as_percent_of_their_mean_size": 3.1}, "one-shot HSE06 against r²SCAN+rVV10": {"on_each_member's_sign": {"agree": 1, "disagree": 0, "too_close_to_tell": 1}, "on_each_pair's_order": {"agree": 1, "disagree": 0}, "mean_difference": -0.104, "mean_absolute_difference_as_percent_of_the_mean_size": 16.9, "mean_absolute_difference_in_changes_between_members_as_percent_of_their_mean_size": 16.9}, "HSE06 against r²SCAN+rVV10": {"on_each_member's_sign": {"agree": 1, "disagree": 0, "too_close_to_tell": 1}, "on_each_pair's_order": {"agree": 1, "disagree": 0}, "mean_difference": -0.108, "mean_absolute_difference_as_percent_of_the_mean_size": 16.9, "mean_absolute_difference_in_changes_between_members_as_percent_of_their_mean_size": 16.9}}}, {"quantity": "the film's energy over the compound's usual crystal, against free HF and H2O at 0 K, in meV per cation", "methods_and_checks": ["Single points, in VASP unless another code is named, on r²SCAN+rVV10 structures that the learned potential PET-MAD searched, at 0 K with static nuclei. One-shot HSE06 is HSE06's energy and levels on r²SCAN+rVV10's orbitals, without self-consistency. It hasn't been checked against measurements. A search with twice the effort, from another seed, found a lower form, by over 0.02 J/m², in 3 of 34 films with an ending or moved ions that keep their phase. The largest gain was 0.09 J/m², or 8% of their mean surface energy. The records give the forms so found, but a film with no such start may have missed as much."], "members": [{"member": "n = 1", "note": "The bare film that its change counts from is only metastable, 0.06 J/m² over one that has left the phase, in r²SCAN+rVV10.", "r²SCAN+rVV10": 98.8, "r²SCAN": 59.7, "PBEsol": 78.3, "LDA": 75.2, "one-shot HSE06": 69.9, "HSE06": 69.7}, {"member": "n = 2", "note": "The bare film that its change counts from is only metastable, 0.06 J/m² over one that has left the phase, in r²SCAN+rVV10.", "r²SCAN+rVV10": -238.9, "r²SCAN": -262.8, "PBEsol": -206.7, "LDA": -252.2, "one-shot HSE06": -210.7, "HSE06": -211.0}], "agreement": {"margin": 3.0, "all methods": {"on_each_member's_sign": {"agree": 2, "disagree": 0}, "on_each_pair's_order": {"agree": 1, "disagree": 0}}, "r²SCAN against r²SCAN+rVV10": {"on_each_member's_sign": {"agree": 2, "disagree": 0}, "on_each_pair's_order": {"agree": 1, "disagree": 0}, "mean_difference": -31.5, "mean_absolute_difference_as_percent_of_the_mean_size": 18.7, "mean_absolute_difference_in_changes_between_members_as_percent_of_their_mean_size": 4.5}, "PBEsol against r²SCAN+rVV10": {"on_each_member's_sign": {"agree": 2, "disagree": 0}, "on_each_pair's_order": {"agree": 1, "disagree": 0}, "mean_difference": 5.85, "mean_absolute_difference_as_percent_of_the_mean_size": 15.6, "mean_absolute_difference_in_changes_between_members_as_percent_of_their_mean_size": 15.6}, "LDA against r²SCAN+rVV10": {"on_each_member's_sign": {"agree": 2, "disagree": 0}, "on_each_pair's_order": {"agree": 1, "disagree": 0}, "mean_difference": -18.4, "mean_absolute_difference_as_percent_of_the_mean_size": 10.9, "mean_absolute_difference_in_changes_between_members_as_percent_of_their_mean_size": 3.1}, "one-shot HSE06 against r²SCAN+rVV10": {"on_each_member's_sign": {"agree": 2, "disagree": 0}, "on_each_pair's_order": {"agree": 1, "disagree": 0}, "mean_difference": -0.35, "mean_absolute_difference_as_percent_of_the_mean_size": 16.9, "mean_absolute_difference_in_changes_between_members_as_percent_of_their_mean_size": 16.9}, "HSE06 against r²SCAN+rVV10": {"on_each_member's_sign": {"agree": 2, "disagree": 0}, "on_each_pair's_order": {"agree": 1, "disagree": 0}, "mean_difference": -0.6, "mean_absolute_difference_as_percent_of_the_mean_size": 16.9, "mean_absolute_difference_in_changes_between_members_as_percent_of_their_mean_size": 16.9}}}, {"quantity": "the film's gap, in eV", "methods_and_checks": ["Single points, in VASP unless another code is named, on r²SCAN+rVV10 structures that the learned potential PET-MAD searched, at 0 K with static nuclei. One-shot HSE06 is HSE06's energy and levels on r²SCAN+rVV10's orbitals, without self-consistency. The crystals' ionisation energies in HSE06, one-shot or self-consistent, against 9 from photoemission on oxides and GaN: 7% off on average (our mark is 10%), and 3 are too large in size; the changes between them are 71% off (mark 50%), and 24 of 27 go the right way. This missed our marks. A search with twice the effort, from another seed, found a lower form, by over 0.02 J/m², in 3 of 34 films with an ending or moved ions that keep their phase. The largest gain was 0.09 J/m², or 8% of their mean surface energy. The records give the forms so found, but a film with no such start may have missed as much. One-shot gaps are wider than self-consistent ones by 10% in TiO2, 32% in CeO2, and within 5% of them in our other compounds that had both."], "members": [{"member": "n = 1", "note": "The bare film that its change counts from is only metastable, 0.06 J/m² over one that has left the phase, in r²SCAN+rVV10.", "r²SCAN+rVV10": 4.99, "one-shot HSE06": 6.29, "HSE06": 6.15}, {"member": "n = 2", "note": "The bare film that its change counts from is only metastable, 0.06 J/m² over one that has left the phase, in r²SCAN+rVV10.", "r²SCAN+rVV10": 5.09, "one-shot HSE06": 6.35, "HSE06": 6.26}], "agreement": {"margin": 0.05, "all methods": {"on_each_member's_sign": {"agree": 2, "disagree": 0}, "on_each_pair's_order": {"agree": 1, "disagree": 0}}, "one-shot HSE06 against r²SCAN+rVV10": {"on_each_member's_sign": {"agree": 2, "disagree": 0}, "on_each_pair's_order": {"agree": 1, "disagree": 0}, "mean_difference": 1.28, "mean_absolute_difference_as_percent_of_the_mean_size": 25.4, "mean_absolute_difference_in_changes_between_members_as_percent_of_their_mean_size": 40.0}, "HSE06 against r²SCAN+rVV10": {"on_each_member's_sign": {"agree": 2, "disagree": 0}, "on_each_pair's_order": {"agree": 1, "disagree": 0}, "mean_difference": 1.17, "mean_absolute_difference_as_percent_of_the_mean_size": 23.1, "mean_absolute_difference_in_changes_between_members_as_percent_of_their_mean_size": 10.0}}}, {"quantity": "the crystal's ionisation energy through the film's faces, as their mean, in eV", "methods_and_checks": ["Single points, in VASP unless another code is named, on r²SCAN+rVV10 structures that the learned potential PET-MAD searched, at 0 K with static nuclei. One-shot HSE06 is HSE06's energy and levels on r²SCAN+rVV10's orbitals, without self-consistency. The crystals' ionisation energies in HSE06, one-shot or self-consistent, against 9 from photoemission on oxides and GaN: 7% off on average (our mark is 10%), and 3 are too large in size; the changes between them are 71% off (mark 50%), and 24 of 27 go the right way. This missed our marks. A search with twice the effort, from another seed, found a lower form, by over 0.02 J/m², in 3 of 34 films with an ending or moved ions that keep their phase. The largest gain was 0.09 J/m², or 8% of their mean surface energy. The records give the forms so found, but a film with no such start may have missed as much. One-shot gaps are wider than self-consistent ones by 10% in TiO2, 32% in CeO2, and within 5% of them in our other compounds that had both."], "members": [{"member": "n = 1", "note": "The bare film that its change counts from is only metastable, 0.06 J/m² over one that has left the phase, in r²SCAN+rVV10.", "r²SCAN+rVV10": 8.3, "one-shot HSE06": 9.05, "HSE06": 9.1}, {"member": "n = 2", "note": "The bare film that its change counts from is only metastable, 0.06 J/m² over one that has left the phase, in r²SCAN+rVV10.", "r²SCAN+rVV10": 9.46, "one-shot HSE06": 10.22, "HSE06": 10.34}], "agreement": {"margin": 0.05, "all methods": {"on_each_member's_sign": {"agree": 2, "disagree": 0}, "on_each_pair's_order": {"agree": 1, "disagree": 0}}, "one-shot HSE06 against r²SCAN+rVV10": {"on_each_member's_sign": {"agree": 2, "disagree": 0}, "on_each_pair's_order": {"agree": 1, "disagree": 0}, "mean_difference": 0.755, "mean_absolute_difference_as_percent_of_the_mean_size": 8.5, "mean_absolute_difference_in_changes_between_members_as_percent_of_their_mean_size": 0.9}, "HSE06 against r²SCAN+rVV10": {"on_each_member's_sign": {"agree": 2, "disagree": 0}, "on_each_pair's_order": {"agree": 1, "disagree": 0}, "mean_difference": 0.84, "mean_absolute_difference_as_percent_of_the_mean_size": 9.5, "mean_absolute_difference_in_changes_between_members_as_percent_of_their_mean_size": 6.9}}}, {"quantity": "the energy of the change from the bare film, against free HF and H2O at 0 K, in eV for each (O replaced by 2 F)", "methods_and_checks": ["Single points, in VASP unless another code is named, on r²SCAN+rVV10 structures that the learned potential PET-MAD searched, at 0 K with static nuclei. One-shot HSE06 is HSE06's energy and levels on r²SCAN+rVV10's orbitals, without self-consistency. It hasn't been checked against measurements. A search with twice the effort, from another seed, found a lower form, by over 0.02 J/m², in 3 of 34 films with an ending or moved ions that keep their phase. The largest gain was 0.09 J/m², or 8% of their mean surface energy. The records give the forms so found, but a film with no such start may have missed as much."], "members": [{"member": "n = 1", "note": "The bare film that its change counts from is only metastable, 0.06 J/m² over one that has left the phase, in r²SCAN+rVV10.", "r²SCAN+rVV10": -2.808, "r²SCAN": -2.695, "PBEsol": -2.465, "LDA": -2.855, "one-shot HSE06": -2.426, "HSE06": -2.421}, {"member": "n = 2", "note": "The bare film that its change counts from is only metastable, 0.06 J/m² over one that has left the phase, in r²SCAN+rVV10.", "r²SCAN+rVV10": -2.417, "r²SCAN": -2.315, "PBEsol": -2.088, "LDA": -2.41, "one-shot HSE06": -2.055, "HSE06": -2.052}], "agreement": {"margin": 0.03, "all methods": {"on_each_member's_sign": {"agree": 2, "disagree": 0}, "on_each_pair's_order": {"agree": 1, "disagree": 0}}, "r²SCAN against r²SCAN+rVV10": {"on_each_member's_sign": {"agree": 2, "disagree": 0}, "on_each_pair's_order": {"agree": 1, "disagree": 0}, "mean_difference": 0.107, "mean_absolute_difference_as_percent_of_the_mean_size": 4.1, "mean_absolute_difference_in_changes_between_members_as_percent_of_their_mean_size": 2.8}, "PBEsol against r²SCAN+rVV10": {"on_each_member's_sign": {"agree": 2, "disagree": 0}, "on_each_pair's_order": {"agree": 1, "disagree": 0}, "mean_difference": 0.336, "mean_absolute_difference_as_percent_of_the_mean_size": 12.9, "mean_absolute_difference_in_changes_between_members_as_percent_of_their_mean_size": 3.6}, "LDA against r²SCAN+rVV10": {"on_each_member's_sign": {"agree": 2, "disagree": 0}, "on_each_pair's_order": {"agree": 1, "disagree": 0}, "mean_difference": -0.02, "mean_absolute_difference_as_percent_of_the_mean_size": 1.0, "mean_absolute_difference_in_changes_between_members_as_percent_of_their_mean_size": 13.8}, "one-shot HSE06 against r²SCAN+rVV10": {"on_each_member's_sign": {"agree": 2, "disagree": 0}, "on_each_pair's_order": {"agree": 1, "disagree": 0}, "mean_difference": 0.372, "mean_absolute_difference_as_percent_of_the_mean_size": 14.2, "mean_absolute_difference_in_changes_between_members_as_percent_of_their_mean_size": 5.1}, "HSE06 against r²SCAN+rVV10": {"on_each_member's_sign": {"agree": 2, "disagree": 0}, "on_each_pair's_order": {"agree": 1, "disagree": 0}, "mean_difference": 0.376, "mean_absolute_difference_as_percent_of_the_mean_size": 14.4, "mean_absolute_difference_in_changes_between_members_as_percent_of_their_mean_size": 5.6}}}, {"quantity": "the mean surface stress, in N/m", "methods_and_checks": ["Single points, in VASP unless another code is named, on r²SCAN+rVV10 structures that the learned potential PET-MAD searched, at 0 K with static nuclei. One-shot HSE06 is HSE06's energy and levels on r²SCAN+rVV10's orbitals, without self-consistency. It hasn't been checked against measurements. A search with twice the effort, from another seed, found a lower form, by over 0.02 J/m², in 3 of 34 films with an ending or moved ions that keep their phase. The largest gain was 0.09 J/m², or 8% of their mean surface energy. The records give the forms so found, but a film with no such start may have missed as much."], "members": [{"member": "n = 1", "note": "The bare film that its change counts from is only metastable, 0.06 J/m² over one that has left the phase, in r²SCAN+rVV10.", "r²SCAN+rVV10": -0.25}, {"member": "n = 2", "note": "The bare film that its change counts from is only metastable, 0.06 J/m² over one that has left the phase, in r²SCAN+rVV10.", "r²SCAN+rVV10": -0.01}]}, {"quantity": "the polar shift in the film's middle, as a percentage of the crystal's", "methods_and_checks": ["Single points, in VASP unless another code is named, on r²SCAN+rVV10 structures that the learned potential PET-MAD searched, at 0 K with static nuclei. One-shot HSE06 is HSE06's energy and levels on r²SCAN+rVV10's orbitals, without self-consistency. It hasn't been checked against measurements. A search with twice the effort, from another seed, found a lower form, by over 0.02 J/m², in 3 of 34 films with an ending or moved ions that keep their phase. The largest gain was 0.09 J/m², or 8% of their mean surface energy. The records give the forms so found, but a film with no such start may have missed as much."], "members": [{"member": "n = 1", "note": "The bare film that its change counts from is only metastable, 0.06 J/m² over one that has left the phase, in r²SCAN+rVV10.", "r²SCAN+rVV10": 97.0}, {"member": "n = 2", "note": "The bare film that its change counts from is only metastable, 0.06 J/m² over one that has left the phase, in r²SCAN+rVV10.", "r²SCAN+rVV10": 101.0}]}]}